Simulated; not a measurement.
{"property": "XPS core-level shifts at a defect", "host": "germanium", "formula": "Ge", "space_group": "Fd-3m", "defect": "N on a site of Ge", "symbol": "N_Ge(-1)", "charge": -1, "series": ["Core-level shifts of the host's atoms around a guest on a site of Ge in germanium"], "method": "Every value is calculated by DFT, and not measured, in the plane-wave PAW program VASP 6.6.1. The cell has 216 sites, on the measured lattice (at 298 K, doi:10.1107/S0021889875010965), with one mean-value k-point, a cutoff of 410 eV, a finer grid for the density than usual and the PAW files Ge_GW and N. The Ge that gets a hole has Ge_d_GW instead, whose d shell is in the valence, both with the hole and without, but not in the relaxation or the table of atoms. The start is the lowest state of this charge in an earlier search of many sites, shapes and spins, in r²SCAN and HSE06. Its relaxation is in the meta-GGA r²SCAN, as a closed shell. That state's bonds, charges and core levels are used to choose at most three atoms, within 5.5 Å of the defect. On that structure, r²SCAN, the screened hybrid HSE06 and the GGA PBEsol give each one's binding energy as the difference of two total energies (ΔSCF), without and with a whole core hole. Its electron leaves the cell, the valence electrons relax, and the atoms and the other core electrons are held. The hole has no spin, and there is no spin–orbit coupling. Such an energy holds a constant of the PAW file, so only its shift is given, from a reference in the same supercell. Our own code aligns each cell with the perfect one by its far atoms' core levels, and takes out the potential of a charged defect's images, as Kumagai and Oba's point charges (Phys. Rev. B 89, 195205) in the crystal's calculated static permittivity. Bader charges are from critic2, with the smooth valence density summed in the whole density's basins, so they can differ from all-electron ones. The warm-ups start from neutral atoms' density, which in a charged cell draws a harmless warning from VASP's mixer (BRMIX).", "definitions": "A positive shift is to a higher binding energy. It's that between two peaks of one sample, with one Fermi level, in the limit of few defects. A defect that moves the Fermi level also moves all the peaks together, which isn't counted. A charged defect's own potential is counted, with no screening by free carriers or by a nearby defect of the other sign. The initial-state part is from the Kohn–Sham core level in the ground state, and the screening part is the rest, which is negative where the electrons screen the hole better than at the reference. The final state is the one that an SCF with a closed shell reached, and there are no satellites, widths or intensities. Few atoms lie beside a dilute defect, so a shift doesn't show that its peak could be seen. A small v is a vacancy.", "lab_check": "This method missed its lab check, whose mark was a mean miss of 25%. On 36 shifts of a host's atom with one or two known bonds changed, r²SCAN's mean miss was 0.63 eV, or 56% of the measured shifts' mean size (59% in HSE06 and 52% in PBEsol). Of the 34 that were measured at 0.3 eV or more, it gave 33 the right sign and 1 almost no shift, but it gave the smaller shift of Si–H in silicon the wrong sign. All are lines of O, C, Si, Ge or As, so no metal's line was checked, and none was measured at a lone defect in a bulk crystal. They are of the same bond at a surface, at an interface or in a film, where its strain, screening and charge differ. Our shift was too large in 13 of the 14 where our defect was charged (mostly O–H), and too small in 15 of the 22 where it was neutral. On 6 shifts between two forms of a guest, mostly in heavily doped or implanted samples, r²SCAN's mean miss was 2.55 eV (89%), with every sign right. Most of that miss is from two shifts in SiO₂ between forms of opposite charge, which it made about 2.5 times too large.", "known_error": "In our tests in r²SCAN, a cell about twice as large moved 35 shifts at 16 charged defects by a mean 0.02 eV (1.5% of their mean size) and at most 0.08, and 12 shifts at 6 neutral ones by a mean 0.04 eV (6%) and at most 0.15, at a deep defect in silicon. A cutoff of 600 eV with harder PAW files for the light elements moved 20 shifts by a mean 0.01 eV (0.7%). Like atoms' core levels in the perfect cells differ by up to 0.04 eV, and mostly by under 0.01, so a shift of under 0.1 eV means little. Searching 61 defects again, with three times the random moves, found a lower state at 7 of their 183 stable charges (4%).", "notes": ["N's own line isn't given, as this defect is the reference for N's other forms in this crystal.", "With one k-point, atoms that should be alike beside a deep defect in silicon can differ in their places and shifts, and the most shifted of them is the one given. This host's narrow gap probably gives it the same error."], "lines": [{"line": "Ge 2p", "atom": "Ge3", "which": "the Ge whose bonds the defect changes most, or one of several such, which is on or near a site of its own, 1.9 Å from the nearest part of the defect", "neighbours_in_r²SCAN": "1 N at 1.94 Å and 3 Ge at 2.44 to 2.53 Å", "Bader_charge_in_r²SCAN_e": 0.51, "against": "the line of Ge in the perfect crystal", "shift_eV": {"r²SCAN": 0.27, "HSE06": 0.3, "PBEsol": 0.22}, "agreement_between_methods": "The three methods agree on the sign. They span 0.08 eV, or 30% of their mean size.", "parts_in_r²SCAN_eV": {"initial_state": 0.15, "screening": 0.12}, "alignment_and_images_included_in_r²SCAN_eV": -0.17, "reference_sites_in_r²SCAN": [{"neighbours": "4 Ge at 2.45 Å", "Bader_charge_e": 0.0}]}, {"line": "Ge 2p", "atom": "Ge5", "which": "of the Ge at and around the defect, the one with the largest initial-state shift, which is on or near a site of its own, 3.1 Å from the nearest part of the defect", "neighbours_in_r²SCAN": "3 Ge at 2.46 to 2.47 Å and 1 N at 3.05 Å", "Bader_charge_in_r²SCAN_e": 0.01, "against": "the line of Ge in the perfect crystal", "shift_eV": {"r²SCAN": -1.08, "HSE06": -1.09, "PBEsol": -0.92}, "agreement_between_methods": "The three methods agree on the sign. They span 0.17 eV, or 17% of their mean size.", "parts_in_r²SCAN_eV": {"initial_state": -1.02, "screening": -0.06}, "alignment_and_images_included_in_r²SCAN_eV": -0.17, "reference_sites_in_r²SCAN": [{"neighbours": "4 Ge at 2.45 Å", "Bader_charge_e": 0.0}]}], "structure_in_r²SCAN": {"shape": "One N lies 0.86 Å from a 4-fold site of Ge, with 3 Ge at 1.94 to 1.95 Å.", "largest_force_eV_per_Å": 0.03, "triplet_above_the_closed_shell_at_this_structure_and_k_point_eV": 0.63, "primitive_cell_Å": ["0.0000 2.8289 -2.8289", "-2.8285 -2.8288 0.0000", "0.0000 2.8289 2.8289"], "supercell_matrix": [[3, 6, 3], [3, 0, 3], [3, 0, -3]], "nearest_image_Å": 17}, "run_times": ["r²SCAN relaxation in VASP, with core levels and a triplet's single point (216 atoms): 1,896 s on 16 vCPUs (AMD EPYC).", "r²SCAN relaxation of the perfect cell in VASP, with core levels (216 atoms): 403 s on 16 vCPUs (AMD EPYC).", "r²SCAN single point in VASP, and its Bader charges in critic2, 2 runs (216 atoms): 897 to 966 s each on 16 vCPUs (AMD EPYC).", "r²SCAN single points without a core hole and with each, in VASP, from a semilocal warm-up, 3 runs (216 atoms): 1,019 to 1,567 s each on 16 vCPUs (AMD EPYC).", "HSE06 single point without a core hole, in VASP, from a semilocal warm-up, 4 runs (216 atoms): 1,335 to 2,472 s each on 16 vCPUs (AMD EPYC, Intel Xeon).", "HSE06 single point with a core hole, in VASP, from a semilocal warm-up, 3 runs (216 atoms): 1,995 to 2,519 s each on 16 vCPUs (AMD EPYC).", "PBEsol single points without a core hole and with each, in VASP, from a semilocal warm-up, 3 runs (216 atoms): 379 to 435 s each on 16 vCPUs (AMD EPYC, Intel Xeon).", "PBEsol single point without a core hole, in VASP, from a semilocal warm-up (216 atoms): 180 s on 16 vCPUs (AMD EPYC)."]}